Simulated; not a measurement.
{"formula": "Ta2V3P2", "space_group": "C2/m", "property": "relaxed structure and formation energy", "method": {"name": "r²SCAN", "program": "dft", "known_error": "On compounds other than oxides and halides in our tests, it missed measured formation enthalpies by 0.06 eV per atom and volumes by 1.6% on average. Its competing phases and elements may have used any of our builds. Put on one zero, their energies agreed within 0.13 meV per atom in nine of ten, but about one magnetic run in fifty ended in another state."}, "notes": ["A learned potential took the relaxation's first steps, and DFT finished it. No distortion of lower symmetry was looked for, except any that an order of spins or orbitals brings, so the crystal may be unstable against one.", "The values with spin–orbit coupling rest on a further run, with no atom moved. All the others leave it out.", "The hull is built from a list of measured and predicted phases of these elements, in the same method. Most of those were relaxed by a learned potential and then loosely by DFT, which in a few left the potential's cell as it was.", "In our tests the cohesive energies of 22 transition metals missed by 0.4 eV per atom on average, and a compound carries its elements' errors in proportion.", "The states at the Fermi level are averaged over about 0.1 eV.", "A label such as V1 counts that element's sites, in the structure's order.", "The formation energy is relative to bcc Ta, bcc V and black P (measured enthalpies usually start from red P or else from white P, which lies higher).", "Our list of phases has no other structure of this formula, so none was compared."], "values": {"formation_energy_eV_per_atom": -0.76, "energy_above_hull_meV_per_atom": 74, "cohesive_energy_eV_per_atom": 6.0, "band_gap_eV": 0.0, "states_at_fermi_level_per_eV_per_atom": 0.74, "unenhanced_sommerfeld_coefficient_mJ_per_K2_per_mol_of_atoms": 1.74, "density_g_per_cm3": 9.8, "volume_Å3_per_atom": 13.96, "magnetic_order": "none", "formation_energy_with_spin_orbit_eV_per_atom": -0.759, "band_gap_with_spin_orbit_eV": 0.0, "states_at_fermi_level_with_spin_orbit_per_eV_per_atom": 0.75, "dimensions_of_bonding": 3, "is_polar": false, "nearest_neighbours_Å": {"V–P": 2.35, "Ta–P": 2.55}, "neighbours": {"Ta": "4 P (2 at 2.55, 1 at 2.74 and 1 at 2.79 Å), 8 V at 2.78 to 3.17 Å and 4 Ta (2 at 3.30 and 2 at 3.35 Å)", "V1": "4 P at 2.35 Å, 4 V (2 at 2.74 and 2 at 3.35 Å) and 6 Ta (4 at 2.78 and 2 at 3.16 Å)", "V2": "3 P (2 at 2.36 and 1 at 2.40 Å), 6 V (4 at 2.66 to 2.86 and 2 at 3.35 Å) and 5 Ta (2 at 2.86, 2 at 2.91 and 1 at 3.17 Å)", "P": "5 V (2 at 2.35, 2 at 2.36 and 1 at 2.40 Å) and 4 Ta (2 at 2.55, 1 at 2.74 and 1 at 2.79 Å)"}, "lowest_mixture_of_other_formulas": [{"formula": "TaV2P", "space_group": "Cmcm", "share_of_atoms": 0.571, "formation_energy_eV_per_atom": -0.774, "structure_is_from": "Alexandria"}, {"formula": "TaVP", "space_group": "Pnma", "share_of_atoms": 0.429, "formation_energy_eV_per_atom": -0.913, "structure_is_from": "the Materials Project"}], "energy_above_that_mixture_meV_per_atom": 74}, "structure": {"cell": {"a": 9.328, "b": 3.349, "c": 6.803, "beta": 113.17}, "sites": [["Ta", "4i", 0.3683, 0, 0.2105], ["V", "2a", 0, 0, 0], ["V", "4i", 0.1294, 0, 0.4376], ["P", "4i", 0.3369, 0, 0.7852]], "relaxed_in": "r²SCAN", "before_relaxation": {"source": "a calculated one from the Alexandria database", "space_group": "C2/m", "cell": {"a": 9.403, "b": 3.367, "c": 6.821, "beta": 113.33}, "sites": [["Ta", "4i", 0.367, 0, 0.2099], ["V", "2a", 0, 0, 0], ["V", "4i", 0.1283, 0, 0.4366], ["P", "4i", 0.3363, 0, 0.7855]]}}, "notes_on_the_results": {"notes": ["Through its 4 P, Ta shares edges with 3 Ta and 4 V, and corners with 6 Ta (Ta–P–Ta 82 to 139°) and 12 V. Through its 4 P, V1 shares edges with 6 Ta and 4 V, and corners with 4 Ta and 8 V (V–P–V 133 to 134°). Through its 3 P, V2 shares edges with 1 Ta and 3 V, and corners with 10 Ta and 6 V (V–P–V 90 to 134°).", "No lower state came from starting with parallel or opposed spins."]}, "run_times": {"relaxation_and_ground_state": ["The learned potential PET-OMat, first guess at the structure, which DFT may not use (7 atoms): 9 s on 4 vCPUs (AMD EPYC).", "r²SCAN single point, 10 runs (7 atoms): from 9 s (375 k-points, light settings) to 23 s (375 k-points, spin-polarised, light settings) on 4 vCPUs (AMD EPYC), summing to 2.2 min.", "r²SCAN single point, 4 runs: from 12 s (7 atoms, 972 k-points) to 16 s (14 atoms, 200 k-points, spin-polarised, light settings) on 16 vCPUs (AMD EPYC), summing to 56 s.", "r²SCAN relaxation (7 atoms, 432 k-points, 8 steps): 12 s on 16 vCPUs (AMD EPYC).", "r²SCAN single point with band energies (7 atoms, 480 k-points, bands at 593 k-points): 11 s on 16 vCPUs (AMD EPYC).", "r²SCAN single point with density of states (7 atoms, 240 k-points, 1,920-point k-mesh for the density of states): 9 s on 16 vCPUs (AMD EPYC).", "r²SCAN+SOC single point with density of states (7 atoms, 240 k-points, 1,920-point k-mesh for the density of states): 28 s on 16 vCPUs (AMD EPYC).", "Together these used 40 vCPU-minutes."]}}